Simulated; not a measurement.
{"film": "amorphous InGaZnO₄ (cooled at 3 K/ps)", "defect": "one added H", "method": "Plane-wave PAW DFT in VASP 6.6.1, with the potentials In_d, Ga_d_GW, Zn, O and H, at 450 eV, in a periodic amorphous cell of about 72 metal atoms, made self-consistent at the one k-point (¼, ¼, ¼). Each run begins with a rough one in PBEsol, which in a charged cell gives a BRMIX warning, as it starts from neutral atoms. Every run is a single point at a structure that r²SCAN relaxed in our DFT code, in a cell that a learned potential had quenched. A defect's structure is a minimum from a search about one site. It needn't be the lowest there, nor its charge the stable one. The cell has one defect for about 100 O, and a uniform background cancels any charge. Its O are matched to the perfect film's by the least movement, which also names any vacant site, and a distance from the defect is from the nearest of that site and its H. r²SCAN and LAK are meta-GGAs, and HSE06 is a screened hybrid. A shift is a core electron's binding energy, as XPS sees it, less its element's mean in the perfect cell. An initial-state shift has no hole, and is that of the depth of r²SCAN's 1s level, for the metals too. A shift with the hole comes from the cost in total energy of taking an electron from one atom's O 1s, In 3d, Ga 2p or Zn 2p shell and out of the cell, while the valence electrons relax, without spin, and the atoms and the other core electrons are held. That cost less the 1s level's depth is set against its mean over eight O, or two atoms of that metal, drawn at random from the perfect cell, and the difference is added to the initial-state shift. A defect's cell is aligned with the perfect one on the levels of the half of the atoms that lie furthest from the defect. The atoms described are any hydroxyl's O, the nearest metal to any H on metal and, where electrons are trapped, the nearby metal or pair of metals whose spheres gain most s electrons in r²SCAN. Beside an H, those must also match the metals that hold the electrons in our DFT code. If that leaves no O or no metal, the most changed one is added, which is that within 4 Å whose 1s level the defect moves most, up or down. In, Ga and Zn count as bonded to O within 2.65, 2.35 and 2.5 Å, and to H within 2.45, 2.2 and 2.25, and H to O within 1.3.", "film's_making": "The film is modelled by 8 cubic, periodic and stoichiometric cells of 168 atoms, with no surface and no hydrogen of their own. A learned potential cooled each from a melt, at 3 K/ps from 1,900 to 700 K, at no pressure. r²SCAN relaxed the cells to zero pressure, though a cube keeps a shear stress of about 1 GPa, and aged them: it put a vacancy (neutral, and +2) or a proton at each O, or a hydride beside each metal atom, relaxed, undid that and relaxed again, and kept any form that was over 0.04 eV lower with no O–O or metal–metal bond. A wider search can still find lower ones. A sputtered or ALD film isn't made so, and its structure may differ.", "known_errors": "An initial-state shift can have the wrong sign beside a defect: in our first 450 or so defects, r²SCAN's hole added 0.4 to 1.0 eV at a hydroxyl, and took 0.3 to 1.0 eV from a metal with trapped electrons, 0.2 ± 0.1 from a hydride's metal and 0.1 ± 0.2 from an O beside a vacancy. Beside a charged defect that was alone, with no free carriers, the shifts would be roughly 0.2 eV higher for each positive charge and lower for each negative one, which can be 100% of them, and that isn't added. The few drawn atoms leave the zero of the shifts with a hole unsure by about 0.04 eV, or 8% of a shift of 0.5 eV. In five defects' cells, a cutoff of 600 eV or four k-points moved r²SCAN's shifts by at most 0.01 eV, or 2% of their mean size. Between gases, such shifts were within about 5% of those of PySCF with all electrons, though each metal had only two or three gases. No larger cell was tried, and no second code has repeated a film.", "lab_check": "Against hydroxyls' measured O 1s shifts in eight crystalline hydroxides and oxyhydroxides, r²SCAN's were 14% (0.16 eV) off on average, mostly too small, which passes our bar of 25%. LAK's and HSE06's were 12% off. In amorphous InGaZnO₄, ZnGa₂O₄ and ZnAl₂O₄, seven separations of O 1s from a metal's line, less the same in that metal's own oxide, were 92% (0.23 eV) off in r²SCAN, which misses that bar, though the sources themselves scatter by 0.1 to 0.3 eV. The shifts of metal–metal bonds in GaSe and InSe had the right sign and were 33% too small, but are too few for a test. No shift at a vacancy or a hydride was checked.", "series": "XPS shifts: added H atoms in amorphous InGaZnO₄ (cooled at 3 K/ps)", "cell": {"name": "cell 5, site 112", "atoms_with_no_defect": "In24 Ga24 Zn24 O96", "side_Å": 12.88, "film's_density_g/cm³": 5.88}, "charge": "−1", "hydrogen_is": "a hydroxyl", "atoms_within_4_Å_of_the_defect_or_described_below,_by_their_numbers_in_this_cell,_xyz_in_Å": "H 168: 0.00 0.00 0.00; O 131: -0.73 -0.46 0.44; O 128: 1.27 1.56 -0.81; Zn 48: 0.41 2.36 0.87; Zn 62: -2.03 -1.43 -0.80; Ga 31: -1.57 0.40 2.11; O 108: 0.45 1.03 2.53; Zn 53: -0.39 -2.32 1.46; O 146: 1.70 -1.74 1.72; O 104: -1.08 -0.84 -2.74; Ga 26: 1.96 -0.11 2.55; In 1: -2.18 2.40 -0.05; Zn 68: 0.78 -0.67 -3.09; O 142: 0.56 -3.37 -0.16; O 105: 2.21 -1.58 -2.09; O 99: -1.46 -1.32 2.89; O 112: -3.24 -0.06 -1.36; In 15: 0.27 2.84 -2.18; O 113: -1.78 2.21 -2.23; O 94: -2.41 -2.67 0.70; In 12: 2.57 -2.59 -0.29; O 135: 3.33 0.71 1.69; O 85: -3.43 0.19 1.69; Ga 27: 2.99 2.10 -1.36", "about_this_form": ["Its H is bonded as at charge +1, and metals nearby trap the two further electrons. Except in Ga-rich films with no In, such forms nearly always lie over their site's form at +1 in HSE06, even with the Fermi level at the conduction edge.", "The film doesn't go back once this defect is undone, so its changes include a lasting rearrangement."], "atoms": [{"line": "O 1s of atom 131", "is": "a hydroxyl's O", "neighbours_(and_how_many_O_each_metal_has)": "Zn at 2.04 Å (5 O), Ga at 2.06 Å (5 O), Zn at 2.15 Å (6 O); H at 0.972 Å", "from_the_defect_Å": 0.97, "in_the_perfect_film": "Ga at 1.83 Å (4 O), Zn at 1.97 Å (4 O), In at 2.02 Å (5 O)", "moved_from_there_Å": 2.18, "initial-state_shift_in_r²SCAN_eV": 0.72, "of_which_the_change_from_the_perfect_film_eV": 0.41, "shift_with_the_hole_eV": {"r²SCAN": 1.23, "LAK": 1.32, "HSE06": 1.22}}, {"line": "In 3d of atom 1", "is": "a metal with a share of the trapped electrons", "neighbours": "O at 2.08, 2.22 and 2.28 Å; nearest metal Zn at 2.75 Å", "from_the_defect_Å": 3.24, "in_the_perfect_film": "O at 2.02, 2.04, 2.12, 2.20 and 2.26 Å; nearest metal In at 3.05 Å", "moved_from_there_Å": 0.66, "s_electrons_gained_in_r²SCAN": 0.18, "initial-state_shift_in_r²SCAN_eV": 0.38, "of_which_the_change_from_the_perfect_film_eV": 0.37, "shift_with_the_hole_eV": {"r²SCAN": -0.22, "LAK": -0.19, "HSE06": -0.25}}], "other_atoms_within_4_Å": {"columns": "the atom (and its neighbours), its distance from the defect in Å, its initial-state shift in r²SCAN, and the change in that from the perfect film, in eV", "rows": ["O 128 (InGaZn) 2.17 0.15 0.20", "Zn 48 (3 O, was 4 O) 2.54 0.90 0.76", "Zn 62 (5 O) 2.61 -0.21 -0.30", "Ga 31 (5 O, was 4 O) 2.66 0.55 0.46", "O 108 (InGa2Zn, was InGaZn) 2.77 0.72 0.72", "Zn 53 (6 O, was 5 O) 2.77 -0.39 -0.29", "O 146 (InGaZn2) 2.98 0.18 -0.11", "O 104 (Ga2Zn2) 3.07 0.01 -0.03", "Ga 26 (4 O) 3.22 0.02 0.33", "Zn 68 (4 O) 3.26 0.28 0.02", "O 142 (InGaZn2, was InZn3) 3.42 -0.20 0.00", "O 105 (InGaZn) 3.43 0.06 -0.22", "O 99 (In2GaZn, was InGaZn) 3.50 -0.20 -0.25", "O 112 (InGaZn, was In2GaZn) 3.51 -0.58 -0.77", "In 15 (6 O, was 5 O) 3.60 0.17 0.10", "O 113 (In3Ga) 3.61 0.30 -0.11", "O 94 (In2Zn2) 3.66 -0.59 -0.11", "In 12 (6 O, was 5 O) 3.66 0.21 -0.22", "O 135 (InGaZn) 3.80 -0.34 0.08", "O 85 (In2GaZn) 3.83 -0.18 -0.15", "Ga 27 (4 O) 3.90 0.12 0.22"]}, "initial-state_shifts_in_r²SCAN_of_the_cell's_95_O_other_than_a_hydroxyl's": {"mean_change_from_the_perfect_film_of_the_12_within_4_Å_eV": -0.06, "greatest_eV": {"here": 0.81, "at_the_same_sites_in_the_perfect_film": 0.79}, "number_over_+0.8_eV": {"here": 1, "at_the_same_sites_in_the_perfect_film": 0}}, "rough_addition_to_the_shifts_beside_the_defect_if_it_were_alone,_with_no_background_or_free_carriers,_as_a_point_charge_in_the_film's_calculated_static_permittivity_eV": -0.21, "mean_seconds_for_one_hole_on_16_vCPUs,_with_the_last_two_starting_from_r²SCAN's_orbitals": {"the start in PBEsol": 334, "r²SCAN": 507, "LAK": 652, "HSE06": 3377}, "run_times": ["r²SCAN ground state, with core levels and field gradients, in VASP, 2 runs (168 to 169 atoms): 672 to 863 s each on 16 vCPUs (AMD EPYC, Intel Xeon).", "single points with a core hole in r²SCAN, then LAK, then HSE06, in VASP, 2 runs (169 atoms): 4,836 to 4,905 s each on 16 vCPUs (AMD EPYC, Intel Xeon).", "LAK ground state, with core levels and field gradients, in VASP (169 atoms): 1,027 s on 16 vCPUs (AMD EPYC).", "HSE06 ground state, with core levels and field gradients, in VASP (169 atoms): 3,849 s on 16 vCPUs (AMD EPYC)."]}